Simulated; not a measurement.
{"formula": "K3Sc3USe8", "space_group": "R-3m", "property": "magnetic ordering temperature, exchange couplings and magnons", "method": {"name": "r²SCAN linear response, with a classical Monte Carlo", "program": "The DFT code and UppASD 6.0.2", "known_error": "Our tests had too few crystals with such spins to give its error."}, "notes": ["These values belong to the calculated collinear order, which may well not be the real one, and another order would have others.", "The spins are turned slightly, with all the electrons free to relax, and the energy is mapped on E = −Σ J e·e over pairs of unit vectors, so a positive J favours parallel spins.", "The response is on a k-mesh of 120 points, with 312 empty bands and a smearing of 0.1 eV.", "The Curie–Weiss temperature is much rougher than an ordering temperature, and can have the wrong sign where couplings compete.", "With the same couplings, quantum spins S would have mean-field and Curie–Weiss temperatures (S + 1)/S times as large as these classical ones.", "The remaining notes are on the crystal's structure and ground state.", "A partly filled 5f shell has several states in r²SCAN, and a calculation can end in one that is up to 0.1 eV per atom above the lowest, with another gap and another ranking of the magnetic orders.", "The ground state's moments on uranium are the spins alone, without the orbital moments that spin–orbit coupling brings. The real moments on uranium, and their order, may be quite different, or they may vanish.", "r²SCAN puts the filled 5f levels of uranium too high and the empty ones too low, so the real gap may be much wider than r²SCAN's.", "r²SCAN+rVV10 can choose the wrong magnetic order, or give one to a crystal that really has none."], "caution": "Some of these results are doubtful; see the notes after them.", "values": {"curie_temperature_K": null}, "structure": {"cell": {"a": 7.972, "c": 22.795}, "sites": [["K", "9d", 0.5, 0, 0.5], ["Sc", "9e", 0.5, 0, 0], ["U", "3a", 0, 0, 0], ["Se", "6c", 0, 0, 0.268], ["Se", "18h", 0.1603, 0.8397, 0.5998]], "relaxed_in": "r²SCAN+rVV10", "starting_structure": "a calculated one from the Alexandria database"}, "ground_state": {"method": "r²SCAN+rVV10", "program": "dft", "energy_above_hull_meV_per_atom": 6, "magnetic_order": "ferromagnetic", "kind_of_order_is_decided_in_this_method": false}, "notes_on_the_results": {"notes": ["Because of the f moments of U, none of the figures below is given as a value.", "In this calculation it is an insulator, with a gap of 0.35 eV. That is judged on a k-mesh, between whose points so narrow a gap may close. Its spins are U 2.00 μB, with what they induce around them. Spin–orbit coupling is left out, and the functional describes the f moments of U badly, so what follows may be far from the truth.", "The chief couplings in meV, each with the first atom's number of such neighbours: U–U +0.45 (4 at 7.97 Å), +0.08 (2 at 7.97 Å), −0.01 (6 at 8.88 Å).", "All of one atom's couplings add up to: U +1.83 meV. The model fades them out between 7 and 14 Å, and each sum is of the faded ones, though the chief couplings are given whole. Pairs that the crystal's symmetry relates have different couplings in this order, which no Heisenberg model on a rigid lattice would give. One cause may be that the order strains the cell, so that the pairs' lengths differ from those listed by up to 0.02 Å. The couplings are therefore averaged, and then add up to: U +1.83 meV.", "Cooled in UppASD, the model ends in another collinear order, 0.04 meV per spin below this order. That gain is 4.6% of the cooled state's energy. In that state the U–U pairs at 8.88 Å that are parallel in this order have a mean cosine of −1.00, and the U–U pairs at 11.94 Å that are parallel in this order have a mean cosine of −1.00. That is for the averaged couplings. With those that were calculated, a small turn lowers this order's energy.", "In a classical Monte Carlo (UppASD) the cooled state orders at 4.5 K, against 7.4 K in mean field. That state isn't the collinear order that was calculated. In one direction its order has next to no stiffness, since its layers or chains are hardly coupled or since couplings cancel, and a lone layer or chain of such spins never quite orders. So the Monte Carlo's figure is only an estimate: the temperature at which the order spreads across the finite sample that was simulated, or across one of its layers. Whether and where the real crystal orders would depend on its anisotropy and on quantum fluctuations, which are left out. The Curie–Weiss temperature is +7.1 K for these classical spins.", "In our tests this response put near neighbours' couplings up to about 4 meV too far in favour of the order that it started from. With couplings as weak as these, that can decide whether the order is stable, and raise its temperature and its magnons' energies and speeds.", "The remaining notes are on the crystal's structure and ground state.", "The magnetic order is undecided, since an order that lay near or below parallel spins in rougher runs has no final run on this structure.", "The gap depends on the magnetic order: on the k-points of the final runs in r²SCAN+rVV10, an order with opposed spins at +2.7 meV per U has a gap about 0.3 eV wider than the given order's.", "A distortion to a lower symmetry strains the crystal by up to 0.2% and shifts atoms by up to 0.01 Å, which is averaged out in the structure that is given."]}, "run_times": {"this_property": ["r²SCAN single point (30 atoms, 18 k-points, spin-polarised, light settings): 23 s on 16 vCPUs (Intel Xeon).", "r²SCAN single point with exchange couplings (30 atoms, 120 k-points, spin-polarised): 59 min on 32 vCPUs (Intel Xeon).", "UppASD, classical Heisenberg Monte Carlo temperature scan with the model's ground state (2 spins and 24 couplings per cell, supercells of some thousands of spins): 19 s on 16 vCPUs (Intel Xeon).", "Together these used 32 vCPU-hours."]}}